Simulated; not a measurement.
{"formula": "Mg4PdZn2", "space_group": "R-3m", "property": "plasma frequency and Fermi velocity", "method": {"name": "r²SCAN", "program": "The DFT code and BoltzTraP2 26.3.1", "known_error": "In our tests on 28 metals, its plasma frequencies missed the measured ones by 13% in the median and were mostly too high, most of all in the magnets Fe and FeSn, at 1.7 and 2.6 times the measured."}, "notes": ["BoltzTraP2 interpolated the bands from 169 irreducible k-points. The sums over the Fermi surface are at 300 K, without spin–orbit coupling. The plasma frequency is Drude's, unscreened. All electrons are taken to have one mean free path λ, which isn't calculated. Correlations that make electrons heavier are left out."], "values": {"plasma_frequency_eV": 5.96, "rms_fermi_velocity_1e5_m_per_s": 8.94, "resistivity_times_mean_free_path_1e-16_ohm_m2": 13.3, "lowest_plasma_frequency_eV": 5.29, "highest_plasma_frequency_eV": 6.26, "resistivity_times_mean_free_path_along_best_axis_1e-16_ohm_m2": 12.3, "resistivity_times_mean_free_path_along_worst_axis_1e-16_ohm_m2": 15.5}, "structure": {"cell": {"a": 4.535, "c": 21.767}, "sites": [["Mg", "6c", 0, 0, 0.1266], ["Mg", "6c", 0, 0, 0.3768], ["Pd", "3a", 0, 0, 0], ["Zn", "6c", 0, 0, 0.2533]], "relaxed_in": "r²SCAN", "starting_structure": "a calculated one from the Alexandria database"}, "ground_state": {"method": "r²SCAN", "program": "dft", "energy_above_hull_meV_per_atom": 72, "magnetic_order": "none"}, "notes_on_the_results": {"notes": ["The plasma frequency is 6.26 eV in the ab plane and 5.29 along c, with a root mean square of 5.96. On their own k-mesh, these sums have 0.31 states per eV and atom at the Fermi level.", "The resistivity times λ is 12.3 × 10⁻¹⁶ Ω m² in the ab plane and 15.5 along c, with a harmonic mean of 13.3."]}, "run_times": {"this_property": ["r²SCAN single point with band energies, 2 runs (7 atoms, 392 k-points): 10 s (bands at 80 k-points) and 14 s (bands at 169 k-points) on 4 vCPUs (AMD EPYC).", "r²SCAN single point with band energies (7 atoms, 392 k-points, bands at 320 k-points): 9 s on 16 vCPUs (AMD EPYC).", "BoltzTraP2, band interpolation and Boltzmann transport, 2 runs (7 atoms, 5 bands): 8 s (80 irreducible k-points) and 9 s (169 irreducible k-points) on 4 vCPUs (AMD EPYC).", "Together these used 5.1 vCPU-minutes."]}}